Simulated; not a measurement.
{"formula": "BaMg2As2", "space_group": "Fddd", "property": "orbital make-up of the electronic states", "method": {"name": "r²SCAN+rVV10, with Löwdin's projections of the states", "program": "our DFT code", "known_error": "In our tests on 61 crystals, our DFT code and VASP agreed within 0.05 eV on a centre and 1 point on a share nine times in ten, but another choice of orbitals often changes a share by 10 to 60% of itself, and typically moves a centre by 0.1 eV, or by 0.3 for an early metal's d and 0.7 for a metal's p."}, "notes": ["Our DFT code projects the states on free atoms' orbitals, made orthogonal by Löwdin's method, and our own script averages over energy, so counts and shares are approximate.", "A shell's centre is the mean energy of the middle 80% of its filled states, over all its element's atoms, and its marks are the means around their 10% and 90% points. Its count includes its share of the bonds, so a formally empty shell has one too.", "Energies are from the valence-band top, and states are counted down to −17 eV. A shell may have gaps between its marks, so its centre is a mean and needn't be a level. Weight in a distant band can pull a mark far out, and the centre too.", "The shares of the highest filled and the lowest empty state are means over any states that are degenerate with them. Those within 0.3 eV can differ, since a flatter band nearby can outweigh that state.", "The rest of the states lies in shells that aren't named, such as most elements' outer s, or in no orbital, as between the atoms. Most metals' empty p shells aren't projected on, so their neighbours' counts and shares take in part of that weight.", "The empty d shell of Ba is projected on for the shares, and not for the counts.", "The d shell of Ba is wide enough to take in part of the neighbours' states, so its weight in the filled states can be too high.", "These states are calculated without spin–orbit coupling, which would split Ba 5p.", "The remaining notes are on the crystal's structure and ground state.", "The gap in r²SCAN+rVV10 is typically 20 to 30% too narrow, by our tests."], "values": {"filled_shells": {"Ba 5p": {"electrons_per_atom": 6.0, "centre_eV": -13.43, "lower_mark_eV": -13.6, "upper_mark_eV": -13.1}, "As 4s": {"electrons_per_atom": 1.8, "centre_eV": -9.82, "lower_mark_eV": -10.3, "upper_mark_eV": -8.3}, "As 4p": {"electrons_per_atom": 5.0, "centre_eV": -1.69, "lower_mark_eV": -3.5, "upper_mark_eV": -0.6}}, "shares_within_0.3_eV_of_the_valence_band_top_percent": {"As 4p": 92, "Ba 5d": 4, "the rest": 4}, "shares_within_0.3_eV_of_the_conduction_band_bottom_percent": {"Ba 5d": 75, "As 4p": 3, "As 4s": 1, "the rest": 21}, "shares_of_the_highest_filled_state_percent": {"As 4p": 95, "Ba 5d": 2, "the rest": 3}, "shares_of_the_lowest_empty_state_percent": {"Ba 5d": 77, "As 4s": 2, "the rest": 21}}, "structure": {"origin_choice": 2, "cell": {"a": 8.68, "b": 11.026, "c": 11.346}, "sites": [["Ba", "8a", 0.125, 0.125, 0.125], ["Mg", "16g", 0.125, 0.125, 0.4932], ["As", "16f", 0.125, 0.4224, 0.125]], "relaxed_in": "r²SCAN+rVV10", "starting_structure": "a calculated one from the Alexandria database"}, "ground_state": {"method": "r²SCAN+rVV10", "program": "our DFT code", "energy_above_hull_meV_per_atom": 68, "magnetic_order": "none"}, "notes_on_the_results": {"notes": ["The highest energy at which Ba 5p holds most of the states is −13.25 eV, and the next band begins 2.50 eV above that.", "The remaining notes are on the crystal's structure and ground state.", "The crystal lies 68 meV per atom above another structure of this formula, one from the Materials Project in space group P-3m1."]}, "run_times": {"this_property": ["Our DFT code, r²SCAN+rVV10 single point with density of states, 2 runs (10 atoms, 5×5×5 k-mesh, 10×10×10 k-mesh for the density of states): 15 to 34 s each on 16 vCPUs.", "Of these, the runs added for the analysis of the shells (methods run: r²SCAN+rVV10) used 4.0 vCPU-minutes.", "Of these, the runs added for the analysis of the band edges (methods run: r²SCAN+rVV10) used 9.1 vCPU-minutes.", "A calculation may also rest on runs that weren't added for it."]}}